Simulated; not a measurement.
{"material": "amorphous Y₀.₉Ti₀.₁O₀.₉₄N₀.₄ on monolayer WSe₂", "family": "amorphous insulators on monolayer channels", "design": {"channel": "WSe2", "host": "Y", "guest": "Ti", "share": 0.1, "nitrogen": 0.3}, "what": "one periodic stack of amorphous Y₀.₉Ti₀.₁O₀.₉₄N₀.₄ and monolayer WSe₂, with two interfaces", "formula": "Ti5W12Y45H8N21O50Se24", "method": "A stack is periodic, with one perfect trigonal prismatic sheet of 12 formula units between the two faces of a film of the insulator. The film was melted and quenched alone by the learned potential PET-MAD, with every mass set to 25 u, and four hydrogens on each face, which extra anions balance (two H₂O in an oxide). Restraints kept it within 21 Å, the anions apart, and each hydrogen on an anion near its face. That potential, with D3's dispersion, laid the sheet on the film and set the stack's height. Then r²SCAN+rVV10 relaxed its atoms for up to about eight steps at Γ, and r²SCAN at one other k-point lined up the sheet and the film's middle by the potentials at their atoms. The insulator's edges are medians over 6 cells of the glass alone, which PET-MAD quenched and r²SCAN relaxed. They are from PBE0 with 1/ε∞ of exact exchange, in one snapshot of PET-MAD's zero-point and 300 K vibrations. The sheet is cut from the 2H crystal, as r²SCAN+rVV10 relaxes that. Its edges are the free sheet's in HSE06, each moved as spin–orbit coupling moves r²SCAN's. The code is our DFT code, but for the crystal, the spin–orbit shifts and the glass's ε∞, which are VASP's.", "check_against_measurements": {"summary": "This method failed its check, against 20 barriers for holes by photoemission on MoS₂ and WS₂ of one or more layers. A change of insulator was 1.31 eV off (root mean square), where 0.5 was allowed and predicting no change gives 1.28. The values were 1.0 eV off, and the worst, one each of TiO₂ and ZnO, 2.5 eV. Three changes of channel on silica were 0.95 eV off, against 0.57. Six conduction edges by internal photoemission were from 0.4 eV too low to 1.4 eV too high. These figures are from before hydrogen was tethered to the anions in the melt. The channel's gap, which the barrier for electrons subtracts, is unchecked, as are the density, the permittivity and the bonds.", "properties": {}}, "caveats": ["The barriers rest on the dipoles of the film's faces, which the potential and the assumed amount of hydrogen set, and the standard errors leave that out. The potential feels no long-range field, and nothing keeps a film unpolarised. So a stack's barriers are for the film's middle, between faces whose own can differ by 2 eV. An insulator that is grown on a sheet may meet it quite differently, and its screening of the sheet's gap isn't included.", "A stack has a gap if r²SCAN gives it over 0.3 eV at its one k-point. The others are averaged in, and the mean is unsound if they are the majority.", "By our own rule, a cell is partly crystallised if its cations' strongest Bragg peak is over half a perfect crystal's. Glassy ones have 0.15 to 0.4 of it, and some lie between.", "The hybrid's gaps of these glasses can miss those of real films by about 2 eV either way. Silica's is 9.9 eV against a measured 8.9 (Afanas'ev and Stesmans, 2000).", "The quick quench leaves defects in some films, such as molecules of water, or silicon with under four anions."], "this_stack": {"electron_barrier_ev": 2.112, "hole_barrier_ev": 0.157, "r2scan_gap_at_one_k_point_ev": 0.689}, "mean_of_all_stacks": {"electron_barrier_ev": 2.295, "hole_barrier_ev": -0.026, "percent_with_a_gap": 100.0}, "partly_crystallised": false, "strongest_bragg_peak_of_the_cations": 0.286, "closest_pair_across_without_hydrogen": {"atoms": "Se–O", "angstrom": 2.88}, "hydrogens_on_no_anion": 0, "oxygens_with_two_or_more_hydrogens": 0, "quench_ps": 14.1, "structure_from_learned_potential": {"lattice_angstrom": [[11.424, 0.0, 0.0], [-5.712, 9.894, 0.0], [0.0, 0.0, 24.258]], "sites_fractional": [["W", 0.1854, 0.667, 0.0605], ["Se", 0.854, 0.3335, 0.9926], ["Se", 0.8541, 0.3355, 0.1293], ["W", 0.3533, 0.002, 0.0615], ["Se", 0.0201, 0.6686, 0.9919], ["Se", 0.0213, 0.6677, 0.13], ["W", 0.1871, 0.1675, 0.062], ["Se", 0.8576, 0.8369, 0.9952], ["Se", 0.856, 0.8348, 0.1305], ["W", 0.3534, 0.5002, 0.0616], ["Se", 0.0212, 0.1666, 0.9927], ["Se", 0.0219, 0.1693, 0.1308], ["W", 0.5193, 0.8319, 0.0616], ["Se", 0.1871, 0.5003, 0.9925], ["Se", 0.1866, 0.5012, 0.1298], ["W", 0.5201, 0.3343, 0.062], ["Se", 0.1872, 0.0016, 0.9928], ["Se", 0.1876, 0.0017, 0.1307], ["W", 0.6874, 0.6685, 0.0621], ["Se", 0.3528, 0.3326, 0.9933], ["Se", 0.3537, 0.3344, 0.1309], ["W", 0.8568, 0.0024, 0.0625], ["Se", 0.5199, 0.6663, 0.9935], ["Se", 0.5195, 0.6667, 0.1304], ["W", 0.6866, 0.1685, 0.0614], ["Se", 0.3542, 0.8359, 0.9928], ["Se", 0.3531, 0.832, 0.1284], ["W", 0.855, 0.5022, 0.0609], ["Se", 0.5193, 0.168, 0.9929], ["Se", 0.5205, 0.1674, 0.1306], ["W", 0.0232, 0.8351, 0.062], ["Se", 0.6868, 0.5013, 0.9935], ["Se", 0.6881, 0.5022, 0.1295], ["W", 0.0207, 0.3334, 0.0611], ["Se", 0.6875, 0.9996, 0.9949], ["Se", 0.6867, 0.0004, 0.1296], ["O", 0.0959, 0.3878, 0.6957], ["Y", 0.2785, 0.3868, 0.7189], ["Y", 0.4643, 0.2502, 0.8614], ["Y", 0.1267, 0.1936, 0.3775], ["Ti", 0.0247, 0.9078, 0.3369], ["O", 0.5018, 0.4508, 0.4968], ["Y", 0.5611, 0.0771, 0.5043], ["Y", 0.0105, 0.9325, 0.497], ["N", 0.9104, 0.0651, 0.6496], ["O", 0.6656, 0.0812, 0.4282], ["Y", 0.0197, 0.3602, 0.2721], ["Y", 0.2302, 0.0623, 0.7637], ["N", 0.0582, 0.0585, 0.2963], ["O", 0.8575, 0.1743, 0.2376], ["Y", 0.238, 0.8465, 0.5491], ["N", 0.5426, 0.6435, 0.5948], ["N", 0.8735, 0.8226, 0.5904], ["Y", 0.4851, 0.8163, 0.6104], ["O", 0.2773, 0.5311, 0.7787], ["O", 0.8312, 0.071, 0.8819], ["Y", 0.218, 0.7938, 0.6873], ["O", 0.317, 0.6996, 0.5478], ["O", 0.3052, 0.6625, 0.672], ["N", 0.3745, 0.9484, 0.6264], ["O", 0.7561, 0.4651, 0.4054], ["Y", 0.6931, 0.6309, 0.5384], ["O", 0.8004, 0.7339, 0.4655], ["N", 0.7056, 0.8972, 0.3604], ["Y", 0.128, 0.5133, 0.6087], ["N", 0.6653, 0.9896, 0.565], ["Y", 0.8085, 0.9216, 0.7324], ["O", 0.3382, 0.2259, 0.3667], ["Y", 0.5966, 0.597, 0.8141], ["Y", 0.9056, 0.6677, 0.6373], ["O", 0.688, 0.3444, 0.8763], ["O", 0.5439, 0.5433, 0.3675], ["N", 0.9765, 0.9549, 0.4034], ["Y", 0.9477, 0.7343, 0.775], ["N", 0.9048, 0.3549, 0.613], ["O", 0.2023, 0.2306, 0.7782], ["Y", 0.2715, 0.4939, 0.866], ["N", 0.1777, 0.3789, 0.5463], ["O", 0.4995, 0.2322, 0.7741], ["O", 0.5972, 0.9728, 0.2669], ["N", 0.368, 0.8884, 0.7589], ["O", 0.9904, 0.9497, 0.7915], ["O", 0.1823, 0.3735, 0.3216], ["O", 0.6934, 0.4962, 0.6489], ["Y", 0.8709, 0.5308, 0.3179], ["Y", 0.0066, 0.1418, 0.8285], ["Y", 0.8131, 0.0088, 0.4371], ["O", 0.5104, 0.1225, 0.3263], ["O", 0.1056, 0.8085, 0.4773], ["Y", 0.3601, 0.5496, 0.3527], ["Y", 0.8277, 0.3026, 0.4173], ["Y", 0.2255, 0.6903, 0.432], ["Y", 0.6335, 0.8923, 0.8743], ["O", 0.8748, 0.7363, 0.3144], ["N", 0.2012, 0.9295, 0.3422], ["O", 0.6085, 0.2007, 0.6759], ["Y", 0.686, 0.4033, 0.7305], ["Y", 0.319, 0.1051, 0.2909], ["O", 0.46, 0.1912, 0.4659], ["O", 0.0468, 0.6436, 0.3779], ["O", 0.5815, 0.0519, 0.846], ["Y", 0.9022, 0.2248, 0.5443], ["Y", 0.4388, 0.7292, 0.7483], ["N", 0.3463, 0.7376, 0.3524], ["O", 0.1912, 0.0225, 0.5618], ["N", 0.6197, 0.8214, 0.68], ["N", 0.0937, 0.6883, 0.8278], ["N", 0.0444, 0.3587, 0.8463], ["O", 0.835, 0.1093, 0.7695], ["O", 0.4954, 0.2086, 0.5749], ["O", 0.7979, 0.7265, 0.7078], ["O", 0.8291, 0.5565, 0.5485], ["O", 0.7488, 0.2689, 0.5106], ["O", 0.4022, 0.7249, 0.8616], ["Y", 0.7352, 0.726, 0.3777], ["Y", 0.0833, 0.0191, 0.635], ["Y", 0.3078, 0.8556, 0.8483], ["O", 0.0954, 0.8956, 0.7006], ["O", 0.429, 0.4271, 0.857], ["Y", 0.5308, 0.3698, 0.4103], ["O", 0.9966, 0.6192, 0.7151], ["Ti", 0.6213, 0.6602, 0.6656], ["Y", 0.8218, 0.9864, 0.2767], ["O", 0.1014, 0.6985, 0.6075], ["Y", 0.5337, 0.9429, 0.3573], ["Y", 0.5626, 0.0774, 0.7591], ["N", 0.9766, 0.2286, 0.4365], ["N", 0.282, 0.52, 0.4377], ["Y", 0.3811, 0.5537, 0.5225], ["Ti", 0.7985, 0.945, 0.5937], ["O", 0.6357, 0.8072, 0.7937], ["Y", 0.8083, 0.2418, 0.8512], ["N", 0.7109, 0.7328, 0.8873], ["Y", 0.9224, 0.6076, 0.4615], ["O", 0.8223, 0.3352, 0.7621], ["O", 0.7503, 0.5508, 0.798], ["Ti", 0.4351, 0.1254, 0.6411], ["Y", 0.8848, 0.2368, 0.6877], ["Ti", 0.1166, 0.3934, 0.4701], ["O", 0.1916, 0.1338, 0.4638], ["O", 0.3721, 0.9092, 0.4656], ["O", 0.3016, 0.1658, 0.673], ["Y", 0.284, 0.0267, 0.4225], ["O", 0.2962, 0.0475, 0.8479], ["O", 0.9045, 0.0333, 0.5276], ["Y", 0.7223, 0.3576, 0.5872], ["N", 0.0265, 0.4873, 0.4762], ["O", 0.6922, 0.8053, 0.231], ["N", 0.8467, 0.3223, 0.3263], ["O", 0.2969, 0.9281, 0.2406], ["O", 0.0409, 0.5604, 0.2635], ["Y", 0.1953, 0.7499, 0.3004], ["Y", 0.3393, 0.2379, 0.5256], ["Y", 0.0563, 0.4949, 0.7735], ["Y", 0.684, 0.2026, 0.2673], ["O", 0.687, 0.4013, 0.2589], ["O", 0.501, 0.5472, 0.7232], ["H", 0.6627, 0.4417, 0.2296], ["H", 0.5746, 0.8902, 0.2473], ["H", 0.3436, 0.9272, 0.2078], ["H", 0.7027, 0.7277, 0.2347], ["H", 0.7318, 0.4347, 0.8599], ["H", 0.8117, 0.7931, 0.8797], ["H", 0.0468, 0.6483, 0.8649], ["H", 0.7069, 0.6794, 0.9214]]}, "structure_after_r2scan": {"lattice_angstrom": [[11.424, 0.0, 0.0], [-5.712, 9.894, 0.0], [0.0, 0.0, 24.258]], "sites_fractional": [["W", 0.198, 0.6622, 0.0641], ["Se", 0.8653, 0.328, 0.9948], ["Se", 0.8662, 0.3296, 0.1326], ["W", 0.3659, 0.9964, 0.0656], ["Se", 0.0326, 0.6635, 0.9949], ["Se", 0.0325, 0.6617, 0.1337], ["W", 0.1979, 0.1623, 0.0644], ["Se", 0.8691, 0.831, 0.9975], ["Se", 0.8673, 0.8295, 0.1342], ["W", 0.3664, 0.4952, 0.0639], ["Se", 0.032, 0.1608, 0.9948], ["Se", 0.0326, 0.1633, 0.1341], ["W", 0.5309, 0.8261, 0.0646], ["Se", 0.1993, 0.4957, 0.9951], ["Se", 0.1987, 0.4947, 0.1326], ["W", 0.5338, 0.3294, 0.0645], ["Se", 0.1997, 0.9956, 0.9959], ["Se", 0.1989, 0.9977, 0.1339], ["W", 0.6991, 0.6633, 0.065], ["Se", 0.366, 0.3273, 0.9952], ["Se", 0.3661, 0.3288, 0.1332], ["W", 0.8669, 0.9965, 0.0653], ["Se", 0.5326, 0.6615, 0.9952], ["Se", 0.5306, 0.6602, 0.1337], ["W", 0.6988, 0.1615, 0.0644], ["Se", 0.365, 0.8307, 0.996], ["Se", 0.3652, 0.8269, 0.133], ["W", 0.8666, 0.4965, 0.0637], ["Se", 0.5315, 0.1615, 0.9959], ["Se", 0.5341, 0.1631, 0.1342], ["W", 0.0341, 0.8292, 0.0652], ["Se", 0.6995, 0.4977, 0.9956], ["Se", 0.7007, 0.4967, 0.1333], ["W", 0.0319, 0.3272, 0.0635], ["Se", 0.6979, 0.993, 0.9967], ["Se", 0.6975, 0.9939, 0.1335], ["O", 0.1092, 0.408, 0.6975], ["Y", 0.2955, 0.4157, 0.7223], ["Y", 0.4739, 0.2862, 0.8535], ["Y", 0.1053, 0.1757, 0.3773], ["Ti", 0.9972, 0.8885, 0.3353], ["O", 0.4896, 0.4472, 0.493], ["Y", 0.5544, 0.069, 0.5064], ["Y", 0.0265, 0.9435, 0.4853], ["N", 0.9119, 0.075, 0.6501], ["O", 0.6546, 0.064, 0.4322], ["Y", 0.9917, 0.3461, 0.2727], ["Y", 0.2278, 0.0693, 0.7593], ["N", 0.0357, 0.0397, 0.2907], ["O", 0.8233, 0.157, 0.242], ["Y", 0.23, 0.8385, 0.5422], ["N", 0.5092, 0.6125, 0.5972], ["N", 0.8007, 0.7783, 0.608], ["Y", 0.4775, 0.8041, 0.602], ["O", 0.2922, 0.5667, 0.778], ["O", 0.8474, 0.0949, 0.8843], ["Y", 0.2301, 0.8201, 0.6802], ["O", 0.3022, 0.6867, 0.5432], ["O", 0.308, 0.6818, 0.669], ["N", 0.3858, 0.9511, 0.6136], ["O", 0.7425, 0.4699, 0.4033], ["Y", 0.6736, 0.619, 0.5381], ["O", 0.7793, 0.7501, 0.4701], ["N", 0.6823, 0.8764, 0.3662], ["Y", 0.1269, 0.5176, 0.61], ["N", 0.6663, 0.9606, 0.5503], ["Y", 0.8268, 0.9299, 0.7292], ["O", 0.3205, 0.2168, 0.3495], ["Y", 0.6256, 0.6296, 0.8046], ["Y", 0.9081, 0.6771, 0.6417], ["O", 0.6856, 0.3472, 0.8815], ["O", 0.5211, 0.5301, 0.3628], ["N", 0.9556, 0.9475, 0.3995], ["Y", 0.9554, 0.743, 0.7834], ["N", 0.9096, 0.3562, 0.6151], ["O", 0.2199, 0.2476, 0.7769], ["Y", 0.2941, 0.5316, 0.8647], ["N", 0.1527, 0.3712, 0.5449], ["O", 0.527, 0.2763, 0.7704], ["O", 0.5628, 0.9567, 0.2732], ["N", 0.3788, 0.9205, 0.7516], ["O", 0.0108, 0.9653, 0.7902], ["O", 0.1515, 0.353, 0.3209], ["O", 0.699, 0.5037, 0.6499], ["Y", 0.8567, 0.5253, 0.319], ["Y", 0.0237, 0.1612, 0.8283], ["Y", 0.7836, 0.9772, 0.4489], ["O", 0.4966, 0.1075, 0.3456], ["O", 0.0881, 0.7913, 0.4756], ["Y", 0.3332, 0.5282, 0.35], ["Y", 0.8087, 0.2837, 0.4214], ["Y", 0.2013, 0.6753, 0.4273], ["Y", 0.6504, 0.9147, 0.8685], ["O", 0.843, 0.7211, 0.3129], ["N", 0.1754, 0.9194, 0.3338], ["O", 0.6109, 0.2044, 0.6702], ["Y", 0.7245, 0.4424, 0.733], ["Y", 0.2529, 0.086, 0.2764], ["O", 0.4731, 0.1954, 0.4574], ["O", 0.0312, 0.6483, 0.3729], ["O", 0.5942, 0.0672, 0.8419], ["Y", 0.9072, 0.2103, 0.5517], ["Y", 0.456, 0.7562, 0.7388], ["N", 0.3209, 0.7177, 0.3491], ["O", 0.1936, 0.0194, 0.5541], ["N", 0.6326, 0.8371, 0.6684], ["N", 0.1215, 0.7127, 0.8261], ["N", 0.0597, 0.3807, 0.8457], ["O", 0.8662, 0.1186, 0.7699], ["O", 0.5012, 0.2161, 0.5701], ["O", 0.7839, 0.7142, 0.7275], ["O", 0.8222, 0.5583, 0.5469], ["O", 0.7468, 0.2507, 0.5168], ["O", 0.4228, 0.7584, 0.8673], ["Y", 0.7115, 0.7064, 0.3814], ["Y", 0.0877, 0.0391, 0.6246], ["Y", 0.3364, 0.8904, 0.8425], ["O", 0.0754, 0.8912, 0.6891], ["O", 0.4471, 0.4674, 0.8514], ["Y", 0.5218, 0.3526, 0.3911], ["O", 0.9696, 0.6074, 0.7206], ["Ti", 0.6277, 0.6673, 0.6574], ["Y", 0.7986, 0.9757, 0.283], ["O", 0.0987, 0.7028, 0.6072], ["Y", 0.5136, 0.9168, 0.3661], ["Y", 0.5772, 0.1171, 0.7567], ["N", 0.9561, 0.204, 0.4439], ["N", 0.26, 0.5012, 0.4351], ["Y", 0.3597, 0.5339, 0.5193], ["Ti", 0.784, 0.9346, 0.6005], ["O", 0.6458, 0.8347, 0.7872], ["Y", 0.8202, 0.2602, 0.8541], ["N", 0.7351, 0.7631, 0.8826], ["Y", 0.9051, 0.5994, 0.461], ["O", 0.8168, 0.3258, 0.7639], ["O", 0.7665, 0.5557, 0.8113], ["Ti", 0.4411, 0.1261, 0.635], ["Y", 0.9004, 0.2476, 0.6921], ["Ti", 0.0937, 0.3811, 0.4684], ["O", 0.2037, 0.1267, 0.4505], ["O", 0.3641, 0.9005, 0.4579], ["O", 0.3002, 0.1478, 0.6682], ["Y", 0.314, 0.0345, 0.4033], ["O", 0.3165, 0.0768, 0.8422], ["O", 0.9368, 0.02, 0.5451], ["Y", 0.7292, 0.3606, 0.5883], ["N", 0.0031, 0.4758, 0.4663], ["O", 0.6875, 0.8085, 0.2279], ["N", 0.8289, 0.314, 0.3302], ["O", 0.3029, 0.9323, 0.2372], ["O", 0.0202, 0.5492, 0.2614], ["Y", 0.181, 0.7428, 0.2956], ["Y", 0.3516, 0.2322, 0.5145], ["Y", 0.0706, 0.5139, 0.7746], ["Y", 0.6532, 0.1869, 0.2796], ["O", 0.6404, 0.3787, 0.2757], ["O", 0.5075, 0.5757, 0.7226], ["H", 0.6076, 0.4192, 0.2499], ["H", 0.5552, 0.8827, 0.2511], ["H", 0.392, 0.9423, 0.2343], ["H", 0.6971, 0.7326, 0.2392], ["H", 0.7307, 0.4384, 0.8644], ["H", 0.8363, 0.83, 0.8845], ["H", 0.0829, 0.6775, 0.8649], ["H", 0.7203, 0.6915, 0.9111]]}, "definitions": "The barrier for holes is the channel's valence edge less the insulator's, and that for electrons is the insulator's conduction edge less the channel's. By our own rule, the glass's valence edge passes over one filled level for every 20 anions, which in oxides usually puts it 0.2 to 0.7 eV under the highest, and with nitrogen can put it further. Its conduction edge passes over up to as many empty levels that are spread over fewer than ten atoms.", "run_times": ["r²SCAN and HSE06 on the channel in our DFT code, 2 runs (3 to 12 atoms): 24 to 45 s each on 16 vCPUs (AMD EPYC, Intel Xeon).", "melt, quench and vibrations of the glass with PET-MAD, 6 runs (101 atoms): 1,977 to 2,449 s each on 4 vCPUs (AMD EPYC).", "r²SCAN relaxation of the glass in our DFT code, 6 runs (101 atoms): 224 to 475 s each on 16 vCPUs (AMD EPYC, Intel Xeon).", "levels of the glass in our DFT code, once with HSE06 and twice with dielectric-dependent PBE0, 6 runs (101 atoms): 258 to 420 s each on 16 vCPUs (AMD EPYC).", "melt and quench of the film with PET-MAD, 16 runs (129 atoms): 1,129 to 3,115 s each on 4 vCPUs (AMD EPYC, Intel Xeon).", "relaxation of the sheet on the film with PET-MAD and D3, 16 runs (165 atoms): 224 to 1,116 s each on 4 vCPUs (AMD EPYC, Intel Xeon).", "r²SCAN+rVV10 relaxation of the stack in our DFT code, 16 runs (165 atoms): 97 to 572 s each on 16 vCPUs (AMD EPYC, Intel Xeon)."]}